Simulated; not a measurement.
{"formula": "Mn2RhN", "space_group": "R3m", "property": "optical response and colour of a metal", "method": {"name": "r²SCAN", "program": "dft", "known_error": "In our tests on 21 metals, its reflectance near 633 nm missed the measured one by 4 percentage points in the median, but by 19 to 28 in copper, TiN and AuAl₂, and in an earlier test by 38 in VN."}, "notes": ["The spectrum is that of independent particles, without local fields or spin–orbit coupling. The free electrons' damping isn't calculated, but taken as 0.1 eV. The transitions between bands are smeared by 0.1 eV, and their lifetimes, which would smooth peaks and dips, are left out.", "A reflectance is a flat surface's at normal incidence, and the colour is that of its mirror reflection in daylight. They and ε are means over polarisations. The film is free-standing and has that mean ε, and the sunlight is AM1.5G. The sphere is far smaller than the wavelength, and a value for a range is a mean over photon energy.", "These are the figures of the magnetic order that is given, and can change much with that order. The plasma energy and colour can be far off if the moments are false. Its magnetic order, with its orbitals, has less symmetry than the structure, and so adds to any difference between polarisations. Domains, or warmth, would average that part out.", "The lowest plasmon is taken as the first energy at which ε₁ rises through zero with an ε₂ under 2, or under 5 if that zero is sharp. The strongest peak of energy loss can lie far higher. Over 8 eV ε₁ often grazes zero, so the plasmon can be many eV wide, and another zero could have counted. Its energy hasn't been tested against measurement.", "The remaining notes are on the crystal's structure and ground state.", "r²SCAN can give a metal moments that are too large, or that the real one lacks, and can choose the wrong order.", "r²SCAN's large moments on Mn made several metals' volumes over 5% too large in our tests."], "caution": "The crystal's structure or ground state is in some doubt; see the notes after the results.", "values": {"unscreened_plasma_energy_of_free_electrons_eV": 3.82, "polarisation_of_plasmon_and_onset": "none, as they are those of the mean ε", "lowest_plasmon_eV": 23.17, "interband_onset_eV": null, "reflectance_percent": {"450 nm": 52, "550 nm": 54, "633 nm": 59, "650 nm": 60}, "permittivity_at_633_nm": {"ε1": -4.9, "ε2": 19}, "interband_ε2": {"0.5 eV": 97, "0.75 eV": 82, "1 eV": 49, "1.25 eV": 34, "1.5 eV": 25, "2 eV": 18, "3 eV": 14, "5 eV": 7.0}, "plasmonic_quality_−ε1/ε2_at_633_nm": 0.26, "colour_CIELAB": {"L*": 79, "a*": 1, "b*": 2, "C*": 3}, "sunlight_absorbed_by_an_opaque_piece_percent": 37, "daylight_through_a_10_nm_film_percent": 25, "width_of_hyperbolic_range_eV": null, "absorption_of_a_small_sphere_in_water_um2_per_um3": {"400 to 700 nm": 16, "700 to 1350 nm": 4.5}, "mean_interband_ε2_from_800_to_2500_nm": 55}, "structure": {"cell": {"a": 2.853, "c": 19.599}, "sites": [["Mn", "3a", 0, 0, 0], ["Mn", "3a", 0, 0, 0.2112], ["Rh", "3a", 0, 0, 0.4385], ["N", "3a", 0, 0, 0.606]], "relaxed_in": "r²SCAN", "starting_structure": "a calculated one from the Alexandria database"}, "ground_state": {"method": "r²SCAN", "program": "dft", "energy_above_hull_meV_per_atom": 59, "magnetic_order": "antiferromagnetic"}, "notes_on_the_results": {"notes": ["The mean ε₁ first rises through zero at 10.42 eV, but with an ε₂ of 2.1 that is too damped to count as a plasmon. With such a loss a zero counts only if its width is under a fifth of its energy, and this one's width is 9.07 eV. The lowest zero that is sharp, or has little loss, is the plasmon at 23.17 eV.", "The mean ε₂ of the transitions between bands is already over 1 at 0.3 eV, the lowest energy that is looked at, so no onset is given. A clear window, in which it stays under 1 just above the plasmon, is looked for only where the plasmon lies under 5 eV.", "At 633 nm, depending on the polarisation, the reflectance runs from 55 to 61%, a contrast of 6 points.", "The absorption of a small sphere of it in water has no strong, clear peak between 0.5 and 5 eV, but rises to 74 μm² per μm³ by 5 eV. The sphere's plasmon needs ε₁ near −3.5 and a small ε₂.", "From 2.03 eV to 2.25 eV, ε₁ is negative for one polarisation and positive for another, and that is the widest of several such stretches. But to count as hyperbolic it has to be larger in size than ε₂ in both, and no such range is 0.05 eV wide. Within that stretch it comes nearest at 2.12 eV, where ε is −3.6 + 16i across c and −0.47 + 20i along c.", "The order of its spins splits polarisations that the structure makes alike, so its contrast between polarisations and any hyperbolic range may owe something to that order, and aren't given as values.", "The remaining notes are on the crystal's structure and ground state.", "In its magnetic order, a distortion strains the crystal by up to 0.8% and shifts atoms by up to 0.04 Å, which is averaged out in the structure that is given."]}, "run_times": {"this_property": ["r²SCAN single point with independent-particle optics (8 atoms, 968 k-points, 484-point k-mesh for the optics, 115 bands, k·p interpolation between the k-points, spin-polarised): 2.7 min on 16 vCPUs (Intel Xeon)."]}}